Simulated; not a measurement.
{"formula": "TlNBr", "space_group": "P2_1/c", "property": "spin–orbit splittings at the band edges", "method": {"name": "r²SCAN with spin–orbit coupling", "program": "dft", "known_error": "In our tests on 11 semiconductors with no atom heavier than tellurium, r²SCAN's split-off energies were typically 5% under the measured ones (in Carrier and Wei, arXiv:cond-mat/0403409), while its gaps are usually too narrow, and its spin splittings have had only one test against measurement (Sakano et al., arXiv:1205.3005)."}, "notes": ["The bands, and so the gap, were made self-consistent with spin–orbit coupling, with no atom moved.", "The crystal has an inversion, which with time reversal keeps every level twofold, so no band's spins are split.", "The ground state's gap with the coupling is from another run, whose band edges were sought in another way.", "Coordinates of k are in the reciprocal axes of the conventional cell.", "The remaining notes are on the crystal's structure and ground state.", "Without spin–orbit coupling, the gap in r²SCAN+rVV10 of a halide of Tl or Pb is typically about 10% too narrow.", "With spin–orbit coupling a gap in r²SCAN+rVV10 is usually too narrow, so it needn't be nearer the real one than the gap without."], "caution": "The crystal's structure or ground state is in some doubt; see the notes after the results.", "values": {"r²SCAN_gap_without_the_coupling_eV": 3.22, "r²SCAN_gap_with_the_coupling_eV": 3.04, "valence_top_at": "near k = (0.23, 0, −0.1)", "conduction_bottom_at": "near k = (0.5, 0.44, 0)", "valence_spin_splitting_meV": 0, "valence_spin_splitting_coefficient_α_eV_Å": 0, "conduction_spin_splitting_meV": 0, "conduction_spin_splitting_coefficient_α_eV_Å": 0}, "structure": {"cell": {"a": 9.826, "b": 4.48, "c": 9.258, "beta": 75.24}, "sites": [["Tl", "4e", 0.1895, 0.2508, 0.3242], ["N", "4e", 0.5056, 0.0486, 0.9446], ["Br", "4e", 0.1338, 0.7479, 0.0888]], "relaxed_in": "r²SCAN+rVV10", "starting_structure": "a calculated one from the Alexandria database"}, "ground_state": {"method": "r²SCAN+rVV10", "program": "dft", "energy_above_hull_meV_per_atom": 60, "magnetic_order": "none"}, "notes_on_the_results": {"notes": ["Without the coupling, neither edge is a threefold level that lies clear of the other bands, so no split-off energy is given.", "The remaining notes are on the crystal's structure and ground state.", "The crystal's relaxation moved far from the starting structure."]}, "run_times": {"this_property": ["r²SCAN single point, 2 runs (12 atoms): 9 s (30 k-points) and 11 s (100 k-points) on 4 vCPUs (Intel Xeon).", "r²SCAN single point with band energies, 3 runs (12 atoms, 30 k-points): from 5 s (bands at 72 k-points) to 15 s (bands at 69 k-points) on 16 vCPUs, summing to 30 s.", "r²SCAN single point with band energies (12 atoms, 30 k-points, bands at 7 k-points): 8 s on 4 vCPUs (Intel Xeon).", "r²SCAN+SOC single point with band energies (12 atoms, 30 k-points, with a search for the band edges over many further k-points): 15 s on 16 vCPUs (Intel Xeon).", "Together these used 14 vCPU-minutes."]}}